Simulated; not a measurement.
{"formula": "Mn2GeO4", "space_group": "Imma", "property": "orbital make-up of the electronic states", "method": {"name": "r²SCAN+U (U = 1.7 eV on Mn), with Löwdin's projections of the states", "program": "our DFT code", "known_error": "In our tests on eleven compounds of Cr to Ni, VASP's U, which acts on other orbitals than our DFT code's, gave the d states 1 to 9 points more of the valence edge, in one made the lowest empty state another band's, and moved the d states' centre up by up to 0.4 eV and the anion's p down by up to 0.6 in the five where those were compared, while another choice of orbitals often changes a share by 10 to 60% of itself."}, "notes": ["Our DFT code projects the states on free atoms' orbitals, made orthogonal by Löwdin's method, and our own script averages over energy, so counts and shares are approximate.", "A shell's centre is the mean energy of the middle 80% of its filled states, over all its element's atoms, and its marks are the means around their 10% and 90% points. Its count includes its share of the bonds, so a formally empty shell has one too.", "What a shell has below the lowest energy that is counted, as in the 2s bands of N, O and F, is left out, so its count can be short.", "Energies are from the valence-band top, and states are counted down to −12 eV, or −17 for Ge 4s. A shell may have gaps between its marks, so its centre is a mean and needn't be a level. Weight in a distant band can pull a mark far out, and the centre too.", "The U lowers the filled states of the shell that it acts on and raises the empty ones, so these figures depend on its size.", "The shares of the highest filled and the lowest empty state are means over any states that are degenerate with them. Those within 0.3 eV can differ, since a flatter band nearby can outweigh that state.", "The remaining notes are on the crystal's structure and ground state.", "The measured crystal that matches it was made under high pressure, and may be only metastable at normal pressure.", "In our tests on oxides of divalent Mn or Ni, the gap in r²SCAN with a U was mostly too narrow, by up to 1.8 eV.", "r²SCAN+U can choose the wrong magnetic order, or give one to a crystal that really has none."], "caution": "Some of these results are doubtful; see the notes after them.", "structure": {"cell": {"a": 6.037, "b": 12.107, "c": 8.774}, "sites": [["Mn", "4a", 0, 0, 0], ["Mn", "4e", 0, 0.25, 0.0316], ["Mn", "8g", 0.25, 0.6285, 0.25], ["Ge", "8h", 0, 0.1192, 0.3836], ["O", "4e", 0, 0.25, 0.2801], ["O", "4e", 0, 0.25, 0.786], ["O", "8h", 0, 0.0084, 0.2537], ["O", "16j", 0.2415, 0.1233, 0.4959]], "relaxed_in": "r²SCAN+U (U = 1.7 eV on Mn)", "starting_structure": "a measured one from the Crystallography Open Database"}, "values": {"filled_shells": {"Mn 3d": {"electrons_per_atom": 5.2, "centre_eV": -3.08, "lower_mark_eV": -5.6, "upper_mark_eV": -1.0}, "Ge 4s": {"electrons_per_atom": 0.6, "centre_eV": -9.41, "lower_mark_eV": -10.0, "upper_mark_eV": -6.3}, "Ge 4p": {"electrons_per_atom": 1.0, "centre_eV": -6.35, "lower_mark_eV": -7.4, "upper_mark_eV": -3.4}, "O 2p": {"electrons_per_atom": 5.2, "centre_eV": -4.66, "lower_mark_eV": -7.4, "upper_mark_eV": -2.1}}, "shares_within_0.3_eV_of_the_valence_band_top_percent": {"Mn 3d": 48, "O 2p": 46, "Ge 4p": 1, "Ge 4s": 1, "the rest": 4}, "shares_within_0.3_eV_of_the_conduction_band_bottom_percent": {"Ge 4s": 23, "O 2p": 9, "Mn 3d": 5, "Ge 4p": 1, "the rest": 62}, "shares_of_the_highest_filled_state_percent": {"Mn 3d": 48, "O 2p": 47, "Ge 4p": 1, "the rest": 4}, "shares_of_the_lowest_empty_state_percent": {"Ge 4s": 23, "O 2p": 6, "Mn 3d": 6, "Ge 4p": 1, "the rest": 65}}, "ground_state": {"method": "r²SCAN+U", "program": "our DFT code", "energy_above_hull_meV_per_atom": 0, "magnetic_order": "ferrimagnetic"}, "notes_on_the_results": {"notes": ["The rest of the states lies in shells that aren't named, such as most elements' outer s, or in no orbital, as between the atoms. At the conduction-band bottom it is so large that the named shells are a poor description. Most metals' empty p shells aren't projected on, so their neighbours' counts and shares take in part of that weight.", "The remaining notes are on the crystal's structure and ground state.", "Its opposed Mn moments are equal, as in an antiferromagnet, and it counts as ferrimagnetic only because no symmetry relates their sites.", "In rougher runs, whose k-points may differ, another magnetic order has nearly the lowest one's energy, and a gap in r²SCAN+U that is about 0.5 eV wider.", "In its magnetic order, a distortion shifts atoms by up to 0.02 Å, which is averaged out in the structure that is given."]}, "run_times": {"this_property": ["Our DFT code, r²SCAN+U single point with density of states (28 atoms, 5×5×5 k-mesh, 11×11×11 k-mesh for the density of states, spin-polarised): 9.1 min on 16 vCPUs (AMD EPYC)."]}}